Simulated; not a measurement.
{"material": "amorphous SiO₂/largely crystalline HfO₂ with an oxide layer of 75% Ti and 25% Tc", "family": "dipole layers between amorphous silica and largely crystalline hafnia", "design": {"dopant": "Tc", "codopant": "Ti", "share": 75}, "added_cations_1e14_per_cm2": {"Tc": 1.81, "Ti": 5.44}, "method": "Learned potentials made this structure. NEP89 quenched the two films, and PET-MAD relaxed them, and then, with every mass set to 25 u, melted the middle of the stack at 5000 K, held it at 3200 K for 4.5 ps, cooled it to 1400 K in 9 ps and then to 100 K, and relaxed it. r²SCAN at 500 eV (PAW, Γ point, dipole correction) then relaxed it for up to 12 steps, towards 0.12 eV/Å. Atoms tagged 0 stayed where the potentials put them, and those tagged 2 moved as one body. The undoped stacks' and crystalline oxides' values were calculated beforehand in the DFT code, with the same PAW files. A threshold shift is the vacuum step of a blank, which is the same stack with a layer of HfO₂, less this stack's. In trials with Tc alone, no chain of bonds joined the silica to the hafnia in 8 of 11 cells. The shift of such a cell is that of two separate faces with the oxide between them, and not of a bonded gate stack.", "check_against_measurements": "This method missed its check: for six elements, differences between mean shifts were 0.32 V off, where 0.25 was allowed and predicting no change gives 0.44. That supports a large change's direction, and not its size. The other quantities are unchecked. No measured shift was compared for Tc. Measured with Ti alone, in other stacks: about +0.25 V for 1 nm of its oxide (Maeng et al., Applied Physics Letters 96, 082905, 2010).", "limits": "There is no silicon channel, gate metal or fixed charge, and the layer was put at the interface by hand. The potentials have no explicit long-range electrostatics. PET-MAD's energies favour large dipoles more than r²SCAN's do, so it probably exaggerates differences between layers. The slab's free faces can set its gap. The melt's height is fixed by an assumed volume for each oxide, which the added thickness mostly repeats.", "note": "This is one small glass. Its step scatters from glass to glass by 0.6 to 1.2 V, depending on the layer, so only the mean of many is a prediction. A state's shares are as the DFT code divides it among the atoms, and another division would give other shares.", "zero_of_the_shifts": "The blank only adds HfO₂ to HfO₂, which should shift nothing, yet its vacuum step lies 0.26 ± 0.05 V from that of the stack with no layer, for an unknown cause. So the zero of these shifts is unsure by about that much, and those from the blank were mostly more negative than the measured ones.", "threshold_shift_of_all_cells_V": {"mean": -0.349, "standard_error": 0.079, "cells": 114, "mean_from_the_stack_with_no_layer": -0.101}, "r2SCAN": {"vacuum_step_hafnia_less_silica_eV": -0.751, "slab_gap_eV": 1.378, "highest_filled_state_shares": {"O": 0.95, "Si": 0.0, "Hf": 0.05, "Ti": 0.0, "Tc": 0.0}, "lowest_empty_state_shares": {"O": 0.47, "Si": 0.01, "Hf": 0.0, "Ti": 0.04, "Tc": 0.48}, "threshold_shift_V": 0.003, "largest_force_left_eV_per_angstrom": 0.11, "dopants": {"Tc": {"effective_coordination_number": 3.88, "oxygen_bond_angstrom": 1.712, "share_of_its_oxygens_on_Si": 0.12, "share_of_its_oxygens_on_Hf": 0.12}, "Ti": {"effective_coordination_number": 4.78, "oxygen_bond_angstrom": 1.9, "share_of_its_oxygens_on_Si": 0.21, "share_of_its_oxygens_on_Hf": 0.72}}, "Si_O_Si_bridges": 44, "oxygens_on_one_Si": 8, "O_O_bonds": 0}, "structure_from_the_learned_potentials": {"cell_angstrom": [10.5, 10.5, 30.0], "elements": "O Si Si O Si Si O O O O O O O O Si Si O Si O O Si O Si O O O O O O O O O Si Si Si Si O Si O O O O O O O O O Si Si Si O O Si O Si Si Si O O Si O Si O O O O O O O O Si O O O O Hf O Hf Hf O O Hf O O Hf O O O O O O O O O Hf O O O O Hf Hf O Hf Hf Hf O O Hf O Hf O O Hf Hf Hf O Hf O Hf Hf O Hf O O O O O O O O O O O O Hf O O Hf O O Hf Hf O O O Ti O O Ti O O O Tc Ti O O O O O O Ti Tc O Ti O O O O Ti O O", "tags": "001111010100100111101010100001111000001110011111100001000101111000001001212112212111211222221112121212211222212222211212111111122121111222211212111111111111111111111111111", "positions_angstrom": [[3.792, 8.636, 7.777], [7.759, 6.128, 6.044], [9.76, 1.12, 9.537], [5.488, 9.364, 12.39], [0.028, 8.706, 9.046], [2.107, 9.448, 11.161], [2.529, 9.743, 5.848], [4.025, 5.282, 9.974], [0.84, 8.974, 7.651], [9.653, 7.347, 9.114], [9.82, 1.981, 8.18], [0.315, 0.647, 6.16], [1.038, 8.624, 10.3], [5.934, 2.507, 5.754], [5.158, 8.145, 8.518], [5.757, 0.391, 11.912], [7.934, 3.445, 11.936], [3.188, 1.147, 9.198], [6.715, 1.057, 18.417], [5.305, 6.587, 8.136], [3.64, 2.634, 11.724], [7.894, 6.068, 7.655], [4.93, 5.322, 11.325], [7.062, 10.428, 5.708], [6.458, 3.038, 9.787], [6.581, 5.103, 5.596], [7.075, 1.338, 7.906], [5.059, 8.904, 5.471], [7.426, 7.683, 5.635], [5.097, 8.263, 10.105], [3.082, 8.407, 11.874], [6.069, 0.447, 10.322], [7.442, 4.12, 10.537], [0.003, 4.905, 6.183], [1.467, 10.311, 6.933], [2.9, 5.617, 5.977], [6.392, 8.9, 7.776], [5.436, 4.038, 6.061], [4.494, 1.353, 12.222], [4.827, 6.666, 12.217], [8.475, 1.483, 10.435], [0.161, 3.307, 6.03], [8.515, 2.015, 5.857], [6.48, 5.349, 10.899], [2.248, 2.652, 12.554], [0.517, 1.493, 10.522], [3.175, 2.474, 10.168], [8.238, 1.855, 12.008], [6.096, 1.574, 9.151], [7.073, 1.446, 6.287], [10.377, 5.223, 7.782], [4.625, 1.343, 8.485], [3.629, 8.592, 6.141], [8.706, 4.791, 9.764], [6.535, 8.962, 6.137], [9.963, 1.967, 6.56], [4.356, 5.309, 8.401], [5.444, 0.678, 15.738], [9.2, 5.596, 5.462], [4.101, 1.482, 16.049], [3.026, 10.39, 10.212], [4.655, 8.177, 11.66], [9.624, 10.037, 9.234], [1.372, 5.433, 5.509], [4.016, 4.548, 5.39], [2.956, 5.472, 7.603], [5.168, 4.098, 7.677], [2.117, 0.875, 8.007], [4.464, 3.98, 12.098], [3.246, 7.139, 5.569], [9.157, 5.873, 8.635], [7.05, 0.993, 12.665], [4.259, 7.485, 24.61], [2.389, 3.636, 19.033], [0.761, 10.299, 24.565], [5.938, 0.39, 20.479], [4.279, 9.394, 20.944], [0.761, 3.68, 23.075], [4.261, 8.931, 23.088], [7.888, 3.875, 20.92], [6.013, 5.094, 22.593], [2.496, 5.292, 20.497], [7.901, 6.255, 20.809], [0.704, 6.376, 20.68], [4.26, 3.679, 23.077], [7.946, 9.111, 21.006], [3.998, 1.27, 20.264], [6.013, 10.344, 22.603], [0.76, 5.045, 24.55], [7.758, 10.299, 24.564], [7.763, 5.046, 24.55], [2.511, 5.093, 22.594], [9.53, 1.438, 18.927], [7.584, 8.253, 17.366], [2.411, 10.4, 20.514], [7.758, 2.241, 24.606], [4.109, 5.144, 16.191], [7.758, 7.486, 24.609], [2.717, 0.61, 15.984], [6.01, 6.341, 24.18], [7.824, 7.796, 19.471], [4.259, 2.239, 24.608], [0.761, 8.933, 23.09], [0.656, 2.562, 19.45], [6.342, 10.094, 17.203], [2.511, 2.564, 22.793], [9.511, 7.818, 22.798], [7.76, 8.932, 23.089], [9.509, 10.345, 22.608], [7.887, 2.713, 19.17], [6.01, 7.818, 22.797], [2.51, 10.346, 22.606], [9.51, 6.34, 24.18], [9.509, 1.098, 24.189], [2.51, 6.341, 24.18], [0.673, 9.116, 20.869], [6.115, 4.976, 20.383], [0.76, 2.241, 24.605], [9.462, 0.057, 20.508], [6.01, 1.094, 24.187], [1.404, 10.276, 12.377], [0.66, 7.774, 19.178], [0.791, 2.241, 14.426], [9.452, 9.172, 18.911], [0.746, 3.896, 20.998], [8.346, 10.439, 16.403], [0.744, 1.183, 20.904], [9.51, 2.566, 22.794], [4.264, 10.297, 24.562], [9.657, 3.952, 19.088], [4.262, 5.045, 24.55], [3.836, 6.712, 20.486], [2.464, 8.831, 19.13], [6.096, 6.686, 19.198], [4.439, 8.1, 19.132], [9.511, 5.093, 22.593], [6.009, 2.566, 22.794], [7.759, 3.68, 23.076], [2.511, 7.819, 22.798], [4.15, 4.033, 20.988], [5.776, 5.751, 17.233], [2.51, 1.096, 24.188], [7.775, 1.2, 20.779], [0.76, 7.485, 24.609], [7.14, 5.888, 15.634], [2.339, 10.06, 17.441], [7.045, 4.454, 18.358], [1.844, 0.844, 18.651], [9.531, 5.293, 20.461], [9.466, 6.631, 18.919], [9.38, 7.712, 15.448], [4.496, 4.787, 18.635], [8.736, 6.159, 14.934], [4.209, 2.81, 19.237], [6.17, 9.265, 19.228], [4.203, 9.89, 17.761], [4.202, 2.351, 17.436], [1.741, 3.72, 16.457], [1.93, 4.806, 13.983], [0.771, 8.954, 17.172], [2.943, 4.89, 17.502], [2.049, 3.342, 14.764], [9.764, 4.922, 15.42], [0.79, 1.447, 12.331], [5.912, 2.83, 19.895], [8.633, 6.145, 13.264], [4.764, 7.436, 17.268], [9.561, 1.528, 12.833], [9.238, 9.069, 16.919], [2.02, 6.211, 18.385], [3.73, 2.646, 14.859]]}, "structure_after_r2SCAN": {"cell_angstrom": [10.5, 10.5, 30.0], "elements": "O Si Si O Si Si O O O O O O O O Si Si O Si O O Si O Si O O O O O O O O O Si Si Si Si O Si O O O O O O O O O Si Si Si O O Si O Si Si Si O O Si O Si O O O O O O O O Si O O O O Hf O Hf Hf O O Hf O O Hf O O O O O O O O O Hf O O O O Hf Hf O Hf Hf Hf O O Hf O Hf O O Hf Hf Hf O Hf O Hf Hf O Hf O O O O O O O O O O O O Hf O O Hf O O Hf Hf O O O Ti O O Ti O O O Tc Ti O O O O O O Ti Tc O Ti O O O O Ti O O", "tags": "001111010100100111101010100001111000001110011111100001000101111000001001212112212111211222221112121212211222212222211212111111122121111222211212111111111111111111111111111", "positions_angstrom": [[3.792, 8.636, 7.777], [7.759, 6.128, 6.044], [9.78, 1.123, 9.539], [5.535, 9.368, 12.386], [0.04, 8.7, 9.05], [2.117, 9.439, 11.163], [2.529, 9.743, 5.848], [4.027, 5.275, 9.973], [0.84, 8.974, 7.651], [9.65, 7.351, 9.109], [9.82, 1.981, 8.18], [0.315, 0.647, 6.16], [1.068, 8.601, 10.286], [5.934, 2.507, 5.754], [5.158, 8.145, 8.518], [5.816, 0.401, 11.925], [7.936, 3.462, 11.946], [3.189, 1.143, 9.21], [6.457, 1.395, 18.996], [5.305, 6.587, 8.136], [3.642, 2.615, 11.788], [7.894, 6.068, 7.655], [4.918, 5.318, 11.335], [7.062, 10.428, 5.708], [6.478, 3.038, 9.784], [6.581, 5.103, 5.596], [7.075, 1.338, 7.906], [5.059, 8.904, 5.471], [7.426, 7.683, 5.635], [5.102, 8.272, 10.104], [3.111, 8.428, 11.89], [6.1, 0.464, 10.329], [7.443, 4.125, 10.545], [0.003, 4.905, 6.183], [1.467, 10.311, 6.933], [2.9, 5.617, 5.977], [6.392, 8.9, 7.776], [5.436, 4.038, 6.061], [4.557, 1.364, 12.26], [4.828, 6.672, 12.213], [8.535, 1.488, 10.484], [0.161, 3.307, 6.03], [8.515, 2.015, 5.857], [6.469, 5.339, 10.909], [2.268, 2.59, 12.654], [0.573, 1.513, 10.468], [3.191, 2.446, 10.219], [8.306, 1.888, 12.051], [6.096, 1.581, 9.151], [7.073, 1.446, 6.287], [10.377, 5.223, 7.782], [4.625, 1.343, 8.485], [3.629, 8.592, 6.141], [8.704, 4.801, 9.771], [6.535, 8.962, 6.137], [9.963, 1.967, 6.56], [4.356, 5.309, 8.401], [5.243, 0.929, 16.361], [9.2, 5.596, 5.462], [3.939, 1.794, 16.654], [3.037, 10.375, 10.207], [4.681, 8.187, 11.666], [9.647, 10.038, 9.252], [1.372, 5.433, 5.509], [4.016, 4.548, 5.39], [2.956, 5.472, 7.603], [5.168, 4.098, 7.677], [2.117, 0.875, 8.007], [4.438, 3.989, 12.121], [3.246, 7.139, 5.569], [9.157, 5.873, 8.635], [7.13, 0.979, 12.674], [4.066, 7.916, 25.207], [2.166, 4.079, 19.556], [0.568, 10.73, 25.162], [5.702, 0.896, 21.008], [4.07, 9.877, 21.508], [0.568, 4.11, 23.672], [4.068, 9.362, 23.685], [7.695, 4.254, 21.496], [5.82, 5.525, 23.191], [2.302, 5.705, 21.099], [7.685, 6.629, 21.425], [0.532, 6.795, 21.287], [4.067, 4.109, 23.675], [7.815, 9.498, 21.629], [3.718, 1.771, 20.832], [5.82, 10.775, 23.201], [0.567, 5.476, 25.147], [7.565, 10.729, 25.162], [7.57, 5.476, 25.148], [2.318, 5.524, 23.192], [9.311, 1.844, 19.527], [7.466, 8.458, 18.03], [2.186, 10.859, 21.115], [7.565, 2.672, 25.203], [3.95, 5.89, 16.82], [7.565, 7.916, 25.206], [2.518, 0.993, 16.58], [5.817, 6.772, 24.777], [7.627, 8.18, 20.139], [4.066, 2.67, 25.206], [0.568, 9.363, 23.688], [0.436, 2.982, 20.037], [6.07, 10.281, 17.825], [2.318, 2.995, 23.39], [9.318, 8.249, 23.396], [7.568, 9.363, 23.686], [9.316, 10.776, 23.206], [7.658, 3.096, 19.719], [5.817, 8.249, 23.394], [2.317, 10.776, 23.203], [9.317, 6.77, 24.778], [9.316, 1.528, 24.786], [2.317, 6.771, 24.777], [0.477, 9.556, 21.475], [5.951, 5.356, 20.989], [0.568, 2.672, 25.202], [9.244, 0.471, 21.113], [5.817, 1.524, 24.784], [1.382, 10.276, 12.349], [0.459, 8.198, 19.827], [0.78, 2.593, 14.805], [9.247, 9.556, 19.527], [0.547, 4.327, 21.576], [8.072, 10.696, 17.033], [0.535, 1.622, 21.504], [9.316, 2.997, 23.392], [4.072, 10.728, 25.159], [9.443, 4.357, 19.666], [4.068, 5.475, 25.148], [3.51, 7.209, 21.069], [2.231, 9.275, 19.728], [5.819, 7.118, 19.887], [4.224, 8.598, 19.803], [9.318, 5.524, 23.19], [5.816, 2.996, 23.391], [7.566, 4.111, 23.673], [2.318, 8.25, 23.395], [3.975, 4.486, 21.552], [5.645, 6.332, 17.889], [2.317, 1.526, 24.785], [7.549, 1.615, 21.352], [0.568, 7.916, 25.206], [6.956, 6.225, 16.224], [2.088, 10.478, 18.061], [6.84, 4.927, 18.973], [1.569, 1.278, 19.221], [9.343, 5.678, 21.061], [9.286, 7.017, 19.59], [9.16, 8.051, 15.983], [4.283, 5.241, 19.166], [8.476, 6.55, 15.398], [3.985, 3.262, 19.76], [6.016, 9.667, 19.903], [3.951, 10.417, 18.509], [4.006, 2.784, 17.954], [1.625, 4.249, 16.812], [2.022, 4.954, 14.16], [0.545, 9.358, 17.773], [2.75, 5.393, 18.031], [2.006, 3.659, 15.206], [9.56, 5.296, 15.68], [0.843, 1.479, 12.26], [5.693, 3.22, 20.45], [8.218, 6.671, 13.749], [4.928, 8.228, 17.852], [9.66, 1.676, 12.887], [9.033, 9.374, 17.54], [1.837, 6.683, 18.912], [3.649, 2.908, 15.361]]}, "run_times": ["melt and quench of 2 cells with the learned potential PET-MAD, 64 runs (171 atoms): 2,274 to 5,690 s each on 4 vCPUs (AMD EPYC, Intel Xeon).", "r²SCAN relaxation, 128 runs (171 atoms): 137 to 883 s each on 16 vCPUs (AMD EPYC, Intel Xeon).", "HSE06 single point, 3 runs (171 atoms): 1,009 to 1,162 s each on 16 vCPUs (AMD EPYC)."]}